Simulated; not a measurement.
{"formula": "Pb2MgWO6", "space_group": "Pnma", "property": "relaxed structure and formation energy", "method": {"name": "r²SCAN", "program": "dft", "known_error": "On oxides and halides in our tests, it missed measured formation enthalpies by 0.07 eV per atom and volumes by 1% on average. Its competing phases and elements may have used any of our builds. Put on one zero, their energies agreed within 0.13 meV per atom in nine of ten, but about one magnetic run in fifty ended in another state."}, "notes": ["A learned potential took the relaxation's first steps, and DFT finished it. No distortion of lower symmetry was looked for, except any that an order of spins or orbitals brings, so the crystal may be unstable against one.", "The values with spin–orbit coupling rest on a further run, with no atom moved. All the others leave it out. In our tests on four compounds of Pb, formation energies lay 0.12 eV per atom below measured enthalpies on average without the coupling, and 0.03 below with it.", "The hull is built from a list of measured and predicted phases of these elements, in the same method. Most of those were relaxed by a learned potential and then loosely by DFT, which in a few left the potential's cell as it was.", "In our tests the cohesive energies of 22 transition metals missed by 0.4 eV per atom on average, and a compound carries its elements' errors in proportion.", "Without spin–orbit coupling, which lowers free atoms of Tl, Pb, Bi and Po, the cohesive energy is too high.", "A label such as O1 counts that element's sites, in the structure's order.", "The formation energy is relative to fcc Pb, hcp Mg, bcc W and O₂ molecules.", "The gap in r²SCAN is typically 20 to 30% too narrow, by our tests."], "structure": {"cell": {"a": 11.493, "b": 7.916, "c": 5.738}, "sites": [["Pb", "8d", 0.1473, 0.0067, 0.2093], ["Mg", "4c", 0.3789, 0.25, 0.2462], ["W", "4c", 0.1135, 0.25, 0.7434], ["O", "4c", 0.0026, 0.25, 0.9845], ["O", "4c", 0.01, 0.25, 0.5055], ["O", "4c", 0.2358, 0.25, 0.0275], ["O", "4c", 0.2501, 0.25, 0.5406], ["O", "8d", 0.1341, 0.0102, 0.7732]], "relaxed_in": "r²SCAN", "before_relaxation": {"source": "a measured one from the Crystallography Open Database", "space_group": "Pnma", "cell": {"a": 11.444, "b": 7.904, "c": 5.704}, "sites": [["Pb", "8d", 0.1464, 0.0062, 0.2113], ["Mg", "4c", 0.378, 0.25, 0.2463], ["W", "4c", 0.1136, 0.25, 0.7431], ["O", "4c", 0.0032, 0.25, 0.9865], ["O", "4c", 0.0097, 0.25, 0.5026], ["O", "4c", 0.2359, 0.25, 0.0253], ["O", "4c", 0.2514, 0.25, 0.5371], ["O", "8d", 0.134, 0.009, 0.7702]]}}, "values": {"formation_energy_eV_per_atom": -2.101, "energy_above_hull_meV_per_atom": 0, "cohesive_energy_eV_per_atom": 5.34, "band_gap_eV": 2.75, "gap_is_direct": true, "least_direct_gap_eV": 2.75, "density_g_per_cm3": 9.14, "volume_Å3_per_atom": 13.05, "magnetic_order": "none", "formation_energy_with_spin_orbit_eV_per_atom": -2.032, "band_gap_with_spin_orbit_eV": 2.69, "least_direct_gap_with_spin_orbit_eV": 2.69, "dimensions_of_bonding": 3, "is_polar": false, "nearest_neighbours_Å": {"W–O": 1.81, "Mg–O": 2.07, "Pb–O": 2.41}, "neighbours": {"Pb": "9 O (4 at 2.41 to 2.54 and 5 at 2.85 to 3.04 Å) [3 more O at 3.17 to 3.24 Å]", "Mg": "6 O at 2.07 to 2.25 Å [MgO₆ octahedron, angles 84 to 99°]", "W": "6 O at 1.81 to 2.15 Å [WO₆ octahedron, uneven bonds, angles 81 to 99°]", "O1": "1 W at 1.88 Å, 1 Mg at 2.10 Å and 4 Pb (2 at 2.85 and 2 at 2.89 Å)", "O2": "1 W at 1.81 Å, 1 Mg at 2.09 Å and 2 Pb at 3.01 Å", "O3": "1 Mg at 2.07 Å, 1 W at 2.15 Å and 2 Pb at 2.41 Å", "O4": "1 W at 1.95 Å, 1 Mg at 2.25 Å and 4 Pb (2 at 2.54 and 2 at 2.95 Å)", "O5": "1 W at 1.92 Å, 1 Mg at 2.07 Å and 2 Pb at 2.51 and 2.54 Å"}, "shortest_distances_of_other_pairs_Å": {"Pb–Mg": 3.29, "Pb–W": 3.32, "Pb–Pb": 3.72, "Mg–W": 3.89}, "lowest_mixture_of_other_formulas": [{"formula": "Pb3WO6", "space_group": "Pna2_1", "share_of_atoms": 0.5, "formation_energy_eV_per_atom": -1.753, "structure_is_by_analogy": true}, {"formula": "PbWO4", "space_group": "I4_1/a", "share_of_atoms": 0.3, "formation_energy_eV_per_atom": -2.085, "structure_is_from": "the Materials Project"}, {"formula": "MgO", "space_group": "Fm-3m", "share_of_atoms": 0.2, "formation_energy_eV_per_atom": -2.973, "structure_is_from": "the Materials Project"}], "energy_above_that_mixture_meV_per_atom": -4}, "measured": ["Measured at an unlisted temperature: a = 11.444 Å, b = 7.904 Å and c = 5.704 Å (Acta Crystallographica B 51, 668, 1995; COD 1001662). The relaxed volume is 1.2% larger. In the measured cell, the relaxed fractional coordinates put every atom within 0.03 Å of its measured place.", "Measured on Pb2MgWO6 (C2221): density 9190 kg/m³.", "Measured: volume 12.90 Å³/atom (diffraction)."], "notes_on_the_results": {"notes": ["Through its 9 O, Pb shares faces with 4 Pb, 2 Mg and 2 W, edges with 1 Pb, 1 Mg and 1 W, and corners with 6 Pb, 1 Mg and 1 W. Through its 6 O, Mg shares faces with 4 Pb, edges with 2 Pb, and corners with 2 Pb and 6 W. Through its 6 O, W shares faces with 4 Pb, edges with 2 Pb, and corners with 2 Pb and 6 Mg.", "Another structure of this formula, one from the Materials Project in space group Fm-3m, lies 16 meV per atom above the crystal.", "The relaxed crystal is itself among the listed phases, one from the Materials Project, and the Materials Project or the COD lists a sample in its space group.", "No moments survive from a start with parallel spins.", "The band gap is direct, at Γ."]}, "run_times": {"relaxation_and_ground_state": ["The learned potential PET-MAD, first guess at the structure, which DFT may not use (40 atoms): 15 s on 4 vCPUs (AMD EPYC).", "r²SCAN single point, 2 runs (40 atoms): 17 s (12 k-points) and 43 s (16 k-points, spin-polarised) on 4 vCPUs (AMD EPYC).", "r²SCAN single point (40 atoms, 80 k-points): 18 s on 16 vCPUs (AMD EPYC).", "r²SCAN relaxation (40 atoms, 16 k-points, 6 steps): 17 s on 16 vCPUs (AMD EPYC).", "r²SCAN single point with band energies (40 atoms, 16 k-points, bands at 58 k-points): 16 s on 16 vCPUs (AMD EPYC).", "r²SCAN single point with band energies (40 atoms, 16 k-points, bands at 4 k-points): 22 s on 4 vCPUs (AMD EPYC).", "r²SCAN+SOC single point with band energies (40 atoms, 12 k-points, bands at 10 k-points): 32 s on 16 vCPUs (AMD EPYC).", "Together these used 29 vCPU-minutes."]}}